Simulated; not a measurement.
{"step": "Ti(CH3)Cl* → TiCl* + CH3*", "face": "C54-TiSi₂(131)", "about": "Part of a network of reactions for the thermal atomic layer deposition of TiSi2 on itself. The slab was cut from the crystal at rev-vdW-DF2's lattice (a = 4.805, b = 8.267, c = 8.541 Å), and is 7.5 Å thick, with its lowest 50% of atoms held and Si and Ti outermost. In rev-vdW-DF2 its surface energy is 10% above that of the lowest face that was tried, (111), at chemical potentials midway between those of the film's equilibria with its two neighbouring solids. In rev-vdW-DF2's tests of this slab with Cl, CO and an adatom, a finer k-mesh than the energies' moved an energy of adsorption by up to 0.01 eV (0.8%), a wider cell (where the site was the same) by 0.008 eV (0.5%), and more held layers by 0.01 eV (0.7%), where the percentages are of those energies' mean size. By rev-vdW-DF2's static energies this ending would take up more Si even at the film's Si-poor limit, so a lone fragment here binds to a face that would probably be partly covered. The film is taken to be this form of the crystal, though it may grow in another, or be amorphous.", "method": "Plane-wave PAW DFT in our DFT code. rev-vdW-DF2 made the structures and vibrations, from starts that learned potentials proposed, and r²SCAN+rVV10, optB88-vdW and RPBE are single points on those structures. optB88-vdW is close kin to rev-vdW-DF2, so their agreement shows little, and RPBE has no dispersion, so it binds large fragments too weakly. A star marks what is adsorbed. Each fragment is alone in its cell on a clean face, where a film that grows is crowded and rough. Energies are electronic, with no zero-point energy unless they say so. The slab is Ti24Si48, with its lowest 36 atoms held, in a cell of 1.11 nm² by 25 Å, with a dipole correction. Its k-mesh is 2×2 shifted for structures and 3×3 shifted for energies, which are extrapolated from a Gaussian smearing of 0.2 eV. Each energy had a search for lower electronic states. rev-vdW-DF2's also tested for a magnet, and the other methods have spin only where it found one. Wavenumbers are with the slab held still, so by the reduced mass the stretch of a bond to one of its atoms is too low, by up to about half where that atom is much the lighter. Reactants and products are each at their lowest found, and apart, from runs that aren't among those timed here. Atoms count as bonded within 1.22 times the sum of their covalent radii plus 0.1 Å, and hollows of different stacking aren't told apart.", "search": "The learned potential PET-MAD began 18 scans and 40 guesses with the bonds half made, and refined the lowest, which it also tried at 24 other places. Another learned potential climbed from 32 copies of the lowest tops. DFT tried 3 of the lowest paths, and a lower one may exist. Moves between sites and conformers are taken to be faster than the step. One calculator jumped between all these structures, which is the likely cause of any warning on its trajectory's energy.", "known_errors": ["Against 15 barriers of small molecules on Ru, Rh, Ir and NiAl, derived from measurements (three are those of functionals that match molecular beams, one of them RPBE), the mean absolute error was 0.41 eV (46% of the mean size) in rev-vdW-DF2, 0.50 (55%) in r²SCAN+rVV10, 0.35 (39%) in optB88-vdW and 0.16 (18%) in RPBE. On average rev-vdW-DF2 put the 7 from the gas 0.56 eV (77%) too low, the 5 splittings on the surface 0.29 eV (31%) too low and the 3 recombinations 0.28 eV (22%) too high. In rev-vdW-DF2, 29 differences between them of over 0.2 eV (0.87 on average) were 58% off, and 86% had the right sign. So rev-vdW-DF2 missed our pass mark (0.2 eV and 25%, with differences under 50% off and 85% right in sign). RPBE met it. Trends between faces are barely tested. No measured case had a halogen, a precursor or a large ligand, or was on Mo or a silicide.", "In all 26 whole reactions that were checked against tabulated enthalpies (of metal halides, carbonyls and RuO₄), all four methods put the way from the gaseous precursor to the film too far uphill, by a mean 1.6 to 1.9 eV a molecule (47% to 57% of the mean size). Their spread doesn't show this error, and how it's shared among the steps is unknown.", "A random 162 steps were searched again on PET-MAD alone, about three times as hard and from another seed. In rev-vdW-DF2 its top was over 0.1 eV lower (about 14% of a typical barrier) in 24, and that much higher in 11. Only 10 of the lower ones were converged saddles that lead to the products, and those were at most 0.5 eV lower.", "As a test of the program alone, VASP made r²SCAN+rVV10 single points on the same structures for 1099 steps of smaller fragments without spin. Its barriers differed from our DFT code's by a mean 0.004 eV (0.6% of their mean size), and by at most 0.03."], "outcome": "The top is a saddle that was converged on DFT's forces, with a negative curvature along its mode. DFT relaxations from its two sides gave the structures before and after it. Those could stop at 0.05 eV/Å, so either may be a shelf and no true minimum.", "top_above_the_reactants_eV": {"rev-vdW-DF2": 1.29, "r²SCAN+rVV10": 1.15, "optB88-vdW": 1.18, "RPBE": 1.34, "range": "0.19 eV, 15% of their mean size (0.14 eV without RPBE)"}, "reaction_energy_eV": {"rev-vdW-DF2": 0.83, "r²SCAN+rVV10": 0.85, "optB88-vdW": 0.84, "RPBE": 0.83, "range": "0.02 eV, 2% of their mean size (0.02 eV without RPBE)", "signs": "agree"}, "rates": {"about": "By transition-state theory, at kT/h over the highest in free energy of the top and the two sides, with no tunnelling, diffusion or count of equivalent paths. Where two fragments meet, a constant is per site, and is to be multiplied by both coverages. The adsorbate's atoms vibrate harmonically on a rigid slab, with imaginary modes and those under 50 cm⁻¹ raised to that, which understates the entropy of what is loosely bound.", "°C": [200, 300, 400], "forward": {"rev-vdW-DF2_zero_point_change_to_the_top_eV": -0.03, "rev-vdW-DF2_prefactor_over_the_top_at_300_°C_per_s": "1.7e+13", "log10_rate_constant_per_s": {"rev-vdW-DF2": [-0.2, 2.2, 3.8], "r²SCAN+rVV10": [1.3, 3.4, 4.9], "optB88-vdW": [0.9, 3.1, 4.7], "RPBE": [-0.8, 1.7, 3.5], "range": [2.1, 1.7, 1.4], "range_without_RPBE": [1.5, 1.2, 1.1]}}, "backward": {"rev-vdW-DF2_zero_point_change_to_the_top_eV": -0.07, "rev-vdW-DF2_prefactor_over_the_top_at_300_°C_per_s": "2.0e+13", "log10_rate_constant_per_s": {"rev-vdW-DF2": [9.0, 9.8, 10.4], "r²SCAN+rVV10": [10.8, 11.3, 11.7], "optB88-vdW": [10.3, 10.9, 11.3], "RPBE": [8.5, 9.4, 10.1], "range": [2.3, 1.9, 1.6], "range_without_RPBE": [1.8, 1.5, 1.3]}}}, "in_rev-vdW-DF2": {"apart": {"Ti(CH3)Cl*": "Ti to 3 Si and 2 Ti; C to 1 Ti; Cl to 1 Ti", "TiCl*": "Ti to 4 Si and 2 Ti; Cl to 1 Ti", "CH3*": "C to 1 Si"}, "along_the_path": {"before": {"eV_against_the_top_on_the_structures_mesh": -1.32, "parting_Ti1–C2_Å": 2.17, "bonded": "Ti to 3 Si and 2 Ti; C to 1 Ti; Cl to 1 Ti"}, "top": {"eV_against_the_top_on_the_structures_mesh": 0.0, "parting_Ti1–C2_Å": 3.85, "bonded": "Ti to 4 Si and 4 Ti; C to 1 Ti; Cl to 1 Ti"}, "after": {"eV_against_the_top_on_the_structures_mesh": 0.0, "parting_Ti1–C2_Å": 4.11, "bonded": "Ti to 4 Si and 4 Ti; C to 1 Ti; Cl to 1 Ti"}}, "at_the_top": {"bonds_to_the_slab_Å": {"Ti1–Si(s)": [2.39, 2.44, 2.48, 3.04], "Ti1–Ti(s)": [2.65, 3.27, 3.28, 3.39], "C2–Ti(s)": [2.12], "Cl6–Ti(s)": [2.45]}, "own_bonds_Å": {"C2–H3": 1.1, "C2–H4": 1.11, "C2–H5": 1.1, "Ti1–Cl6": 2.38}, "bader_charge_e": 0.02, "bader_charges_e": {"Ti1": 1.17, "C2": -0.48, "H3": -0.01, "H4": -0.01, "H5": 0.0, "Cl6": -0.65}, "work_function_eV": {"clean": 4.38, "with_it": 4.75}, "d_band_centre_of_the_bonded_atoms_when_clean_eV": 1.12, "largest_move_of_a_slab_atom_Å": 1.29, "wavenumbers_cm-1": "27i 81 85 100 111 166 202 277 299 339 376 462 1080 1341 1357 2877 2951 3008", "structure_Å": "Ti1 0.00 0.00 0.38; C2 3.16 1.12 2.26; H3 4.21 1.10 2.60; H4 2.67 0.21 2.66; H5 2.67 2.00 2.70; Cl6 -0.29 -1.52 2.18; Ti(s) 0.10 -1.12 -2.82; Ti(s) -0.88 1.80 -2.20; Si(s) 1.58 0.83 -2.08; Si(s) 1.88 -1.28 -0.61; Si(s) -1.91 -0.77 -0.92; Si(s) 0.68 2.27 0.12; Ti(s) 3.16 0.86 0.16; Ti(s) -0.27 -2.60 -0.02"}}, "notes_on_the_results": {"doubts": ["The top moves an atom of the slab by 1.29 Å, so it doesn't simply lie on the face as that was cut."]}, "run_times": ["a search for a fragment's poses with the learned potential PET-MAD (78 atoms): 476 s on 16 vCPUs (Intel Xeon).", "a search for a step's saddles with the learned potential PET-MAD (78 atoms): 1,369 s on 16 vCPUs (AMD EPYC).", "rev-vdW-DF2 search for a saddle and its ends in our DFT code, with the learned potential PET-MAD choosing the steps, 2 runs (78 atoms): 757 to 840 s each on 16 vCPUs (Intel Xeon).", "rev-vdW-DF2 relaxation of a slab in our DFT code (72 atoms): 31 s on 16 vCPUs (AMD EPYC).", "rev-vdW-DF2 single point on a slab in our DFT code, with a search for lower electronic states, 3 runs (72 to 78 atoms): 14 to 344 s each on 16 vCPUs (AMD EPYC).", "r²SCAN+rVV10 single point on a slab in our DFT code, with a search for lower electronic states, 2 runs (72 to 78 atoms): 104 to 230 s each on 16 vCPUs (AMD EPYC, Intel Xeon).", "optB88-vdW single point on a slab in our DFT code, with a search for lower electronic states, 2 runs (72 to 78 atoms): 31 to 83 s each on 16 vCPUs (AMD EPYC, Intel Xeon).", "RPBE single point on a slab in our DFT code, with a search for lower electronic states, 2 runs (72 to 78 atoms): 38 to 40 s each on 16 vCPUs (AMD EPYC, Intel Xeon).", "searches for saddles and their ends with a learned potential, and not DFT (78 atoms): 47 s on one shared H100.", "rev-vdW-DF2 force constants of an adsorbate by finite differences in our DFT code (78 atoms): 839 s on 16 vCPUs (Intel Xeon)."]}